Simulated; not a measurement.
{"formula": "VW3Se8", "space_group": "P-6m2", "property": "magnetic ground state among collinear orders", "method": {"name": "r²SCAN+rVV10", "program": "dft", "known_error": "On metals of V to Ni other than oxides and halides in our tests, it told rightly whether a magnet has a net moment or is an antiferromagnet in 82 of 96, made strong magnets' net moments 14% too large on average, and gave moments to 13 of 22 that have no magnetic order. Its competing phases and elements may have used one too. Put on one zero, their energies agreed within 0.13 meV per atom in nine of ten, but about one magnetic run in fifty ended in another state."}, "notes": ["The moments are spins alone, and a site's is that within a sphere whose radius is about 0.4 of its atom's shortest bond.", "A label such as Se2 counts that element's sites, in the structure's order.", "The values with spin–orbit coupling rest on a further run, with no atom moved and the spins started along c. All the others leave it out.", "Moments that are too large can reverse the polarisation's sign, as they do in iron.", "In our tests, without rVV10, r²SCAN made most magnetic metals' net moments too large, a few by over half. A weak moment can be several times too large, and even a large one may not be real."], "caution": "Some of these results are doubtful; see the notes after them.", "values": {"magnetic_order": "ferromagnetic", "kind_of_order_is_decided_in_this_method": false, "net_moment_μB_per_formula_unit": 0.99, "magnetisation_T": 0.046, "site_moments_μB": {"V": 1.02, "Se2": -0.09}, "spin_polarisation_at_fermi_level_percent": -46, "with_spin_orbit": {"sizes_of_spin_moments_μB": {"V": 1.02}, "net_spin_moment_μB_per_formula_unit": 0.98}, "without_it_on_the_same_k_points": {"sizes_of_spin_moments_μB": {"V": 1.02}, "net_spin_moment_μB_per_formula_unit": 0.99}, "list_of_orders": [{"order": "parallel spins", "energy_meV_per_magnetic_atom": 0}, {"order": "spins opposed in none of the V–V pairs at 3.31 Å, none at 5.73 Å and all at 26.27 Å", "energy_meV_per_magnetic_atom": 0.0}, {"order": "spins opposed in 1/3 of the V–V pairs at 3.31 Å, 2/3 at 5.73 Å and none at 26.27 Å (0.5 to 1.1 μB on V)", "energy_meV_per_magnetic_atom": 43}, {"order": "spins opposed in 2/3 of the V–V pairs at 3.31 Å, 2/3 at 5.73 Å and none at 26.27 Å (0.5 μB on V)", "energy_meV_per_magnetic_atom": 105}]}, "structure": {"cell": {"a": 3.31, "c": 26.272}, "sites": [["V", "1a", 0, 0, 0], ["W", "1d", "1/3", "2/3", 0.5], ["W", "2h", "1/3", "2/3", 0.2466], ["Se", "2g", 0, 0, 0.4368], ["Se", "2h", "1/3", "2/3", 0.0604], ["Se", "2i", "2/3", "1/3", 0.1833], ["Se", "2i", "2/3", "1/3", 0.3098]], "relaxed_in": "r²SCAN+rVV10", "starting_structure": "a calculated one, made by putting other elements into a structure from the Materials Project or the Crystallography Open Database and relaxing it with the learned potential PET-OMat"}, "ground_state": {"method": "r²SCAN+rVV10", "program": "dft", "energy_above_hull_meV_per_atom": 6}, "notes_on_the_results": {"notes": ["By their coarse meshes of k-points, the list's energies can be several meV off.", "The polarisation is averaged over about 0.1 eV, and is negative since it favours the minority spin.", "The magnetic order is undecided, since the lowest states are too close to rank with confidence. One of them has opposed spins and no net moment, and the values are for another.", "This is the lowest state found from ten collinear starts. The list's distances and energies, per V, are from rougher runs with fewer k-points, on the structure relaxed from parallel spins. With the full k-points, and relaxed only where that promised a gain, the best other state lies within 0.1 meV per V of it. The list leaves out further states, from +106 up.", "The V ions lie on a symmetry axis and, by a rough count from the net moment, may have their d level partly filled, and no run started from a Jahn–Teller distortion that alternates from ion to ion. So r²SCAN+rVV10 could have missed a gap that needs such a distortion, or an order of the orbitals or charges.", "The majority spin has a gap of 0.07 eV, with the Fermi level within 0.05 eV of its lower edge.", "The ground state's bands, in r²SCAN+rVV10, touch or overlap only slightly, and that functional can close a real gap."]}}